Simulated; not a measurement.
{"formula": "Ca3LaMg8", "space_group": "R3m", "property": "electron–phonon coupling and superconductivity", "method": {"name": "Harmonic phonons and their coupling to the electrons by linear response in r²SCAN, without spin–orbit coupling, and then the isotropic Eliashberg equations, with an assumed μ* of 0.13, the conventional value (arXiv:cond-mat/9604124), which we take at the phonons' root mean square energy", "program": "dft", "known_error": "In our tests on 39 superconductors it gave 0.3 to 5.5 times the measured transition temperature, and typically 1.3 times, on 20 its λ was typically 1.5 times the value inferred from experiment, and a few metals that hardly superconduct, or don't, got transitions of up to 12 K."}, "notes": ["The mesh of phonons stands for a supercell 12 Å wide. The electrons' smearing of 0.4 eV, with which the phonons were calculated, can hide a weak charge-density wave. For the sums over the Fermi surface, the phonons and their coupling were interpolated onto a much denser mesh.", "With an eighth of the points on the mesh for the Fermi surface, λ comes out within 1%. The full mesh's density of states is within 3% of the converged one. The phonons' own mesh wasn't refined. At q = (0, 0, 1.5) and q = (0.5, 0, 0.5) in the reciprocal axes of the cell that is given, where a distortion would double the primitive cell, the phonons are merely interpolated, so an instability there could be missed.", "A transition temperature of zero means that none was found down to 0.1 K."], "caution": "Some of these results are doubtful; see the notes after them.", "values": {"electron_phonon_coupling_lambda": 0.27, "lambda_by_the_element_that_moves": {"Ca": 0.06, "La": 0.06, "Mg": 0.15}, "three_lowest_branches_share_of_lambda_percent": 28, "most_strongly_coupled_share_of_the_zone_that_gives_half_of_lambda_percent": 48, "superconducting_temperature_K": 0.0, "superconducting_temperature_at_other_mu_star_K": {"0.10": 0, "0.16": 0}, "superconducting_temperature_anisotropic_K": 0.0, "sommerfeld_coefficient_with_phonon_enhancement_mJ_per_K2_per_mol_of_formula_units": 22, "states_of_both_spins_at_fermi_level_per_eV_per_atom": 0.62, "plasma_energy_eV": 3.2, "root_mean_square_fermi_speed_1e6_m_per_s": 0.42, "coupling_weighted_logarithmic_mean_phonon_energy_meV": 15, "coupling_weighted_root_mean_square_phonon_energy_meV": 18, "lambda_times_mean_square_phonon_energy_meV2": 91, "phonon_energy_below_which_half_of_lambda_lies_meV": 17, "highest_phonon_energy_meV": 36}, "structure": {"cell": {"a": 6.213, "c": 30.511}, "sites": [["Ca", "3a", 0, 0, 0], ["Ca", "3a", 0, 0, 0.1253], ["Ca", "3a", 0, 0, 0.4999], ["La", "3a", 0, 0, 0.6243], ["Mg", "3a", 0, 0, 0.3122], ["Mg", "3a", 0, 0, 0.8121], ["Mg", "9b", 0.167, 0.833, 0.3957], ["Mg", "9b", 0.1671, 0.8329, 0.8958]], "relaxed_in": "r²SCAN", "starting_structure": "a calculated one from the Alexandria database"}, "ground_state": {"method": "r²SCAN", "program": "dft", "energy_above_hull_meV_per_atom": 4, "magnetic_order": "none"}, "notes_on_the_results": {"notes": ["The density of states is averaged over much less than 0.1 eV, and a mean over that range differs from it."]}, "run_times": {"this_property": ["r²SCAN single point, 2 runs (12 atoms): 11 s (32 k-points) and 40 s (256 k-points) on 4 vCPUs (Intel Xeon).", "r²SCAN relaxation (12 atoms, 108 k-points, 2 steps): 11 s on 16 vCPUs (Intel Xeon).", "r²SCAN DFPT electron–phonon coupling with its ground state, Boltzmann resistivity and Eliashberg equations (12 atoms, 108 k-points, 4-point q-mesh, 2,048-point fine k- and q-mesh): 54 min on 60 vCPUs (Intel Xeon).", "Together these used 54 vCPU-hours."]}}